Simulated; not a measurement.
{"series": "V adatoms on faces of Au", "what_changes": "the face", "about": "These values are gathered from the members' own records, and the series may have further members that aren't given here. A pair of members is compared in the methods that have both. The methods disagree on it if two put it in opposite orders, each by more than any stated margin, and it's otherwise too close to tell if one is within that margin. Signs are counted likewise. A percentage is null where the mean size is within the margin. Agreement between methods doesn't show that they're right.", "quantities": [{"quantity": "barrier for hopping, in the easiest direction, in eV", "methods_and_checks": ["Plane-wave PAW in the DFT code. Sites and paths were searched on a learned potential that was corrected to each member's first method, and were converged in every semilocal one, while any hybrid's values are single points. A barrier for hopping is the highest saddle on the lowest route that was found from the adatom's lowest site to a copy of it, less that site's energy. On flat faces, mostly of metals, r²SCAN+rVV10's barriers have a median error of 26% against 87 measurements, which misses our mark of 20%."], "members": [{"member": "Au(100)", "r²SCAN+rVV10": 0.867, "PBEsol": 1.021, "RPBE": 0.865}, {"member": "Au(111)", "r²SCAN+rVV10": 0.031, "PBEsol": 0.048, "RPBE": 0.023}], "agreement": {"margin": 0.02, "all methods": {"on_each_member's_sign": {"agree": 2, "disagree": 0}, "on_each_pair's_order": {"agree": 1, "disagree": 0}}, "PBEsol against r²SCAN+rVV10": {"on_each_member's_sign": {"agree": 2, "disagree": 0}, "on_each_pair's_order": {"agree": 1, "disagree": 0}, "mean_difference": 0.0855, "mean_absolute_difference_as_percent_of_the_mean_size": 19.0, "mean_absolute_difference_in_changes_between_members_as_percent_of_their_mean_size": 16.4}, "RPBE against r²SCAN+rVV10": {"on_each_member's_sign": {"agree": 2, "disagree": 0}, "on_each_pair's_order": {"agree": 1, "disagree": 0}, "mean_difference": -0.005, "mean_absolute_difference_as_percent_of_the_mean_size": 1.1, "mean_absolute_difference_in_changes_between_members_as_percent_of_their_mean_size": 0.7}}}, {"quantity": "barrier for exchange with a surface atom, in eV", "methods_and_checks": ["Plane-wave PAW in the DFT code. Sites and paths were searched on a learned potential that was corrected to each member's first method, and were converged in every semilocal one, while any hybrid's values are single points. In an exchange the adatom takes a surface atom's place, and that atom becomes the adatom. On flat faces, mostly of metals, r²SCAN+rVV10's barriers have a median error of 26% against 87 measurements, which misses our mark of 20%."], "members": [{"member": "Au(100)", "r²SCAN+rVV10": 0.227, "PBEsol": 0.219, "RPBE": 0.09}, {"member": "Au(111)", "r²SCAN+rVV10": 0.519, "PBEsol": 0.6, "RPBE": 0.245}], "agreement": {"margin": 0.02, "all methods": {"on_each_member's_sign": {"agree": 2, "disagree": 0}, "on_each_pair's_order": {"agree": 1, "disagree": 0}}, "PBEsol against r²SCAN+rVV10": {"on_each_member's_sign": {"agree": 2, "disagree": 0}, "on_each_pair's_order": {"agree": 1, "disagree": 0}, "mean_difference": 0.0365, "mean_absolute_difference_as_percent_of_the_mean_size": 11.9, "mean_absolute_difference_in_changes_between_members_as_percent_of_their_mean_size": 30.5}, "RPBE against r²SCAN+rVV10": {"on_each_member's_sign": {"agree": 2, "disagree": 0}, "on_each_pair's_order": {"agree": 1, "disagree": 0}, "mean_difference": -0.206, "mean_absolute_difference_as_percent_of_the_mean_size": 55.1, "mean_absolute_difference_in_changes_between_members_as_percent_of_their_mean_size": 46.9}}}, {"quantity": "adsorption energy, in eV", "methods_and_checks": ["Plane-wave PAW in the DFT code. Sites and paths were searched on a learned potential that was corrected to each member's first method, and were converged in every semilocal one, while any hybrid's values are single points. An adsorption energy is from the clean slab and the free atom, and is negative where the atom binds. Against 26 measured adsorption energies of metal atoms, nearly all on metals, r²SCAN+rVV10's median error is 26% (0.53 eV; always guessing the measured median gives 15%), and it binds too strongly in 21. That misses our mark of 10%."], "members": [{"member": "Au(100)", "r²SCAN+rVV10": -3.793, "PBEsol": -4.213, "RPBE": -3.279}, {"member": "Au(111)", "r²SCAN+rVV10": -3.137, "PBEsol": -3.518, "RPBE": -2.692}], "agreement": {"margin": 0.02, "all methods": {"on_each_member's_sign": {"agree": 2, "disagree": 0}, "on_each_pair's_order": {"agree": 1, "disagree": 0}}, "PBEsol against r²SCAN+rVV10": {"on_each_member's_sign": {"agree": 2, "disagree": 0}, "on_each_pair's_order": {"agree": 1, "disagree": 0}, "mean_difference": -0.4, "mean_absolute_difference_as_percent_of_the_mean_size": 11.6, "mean_absolute_difference_in_changes_between_members_as_percent_of_their_mean_size": 5.9}, "RPBE against r²SCAN+rVV10": {"on_each_member's_sign": {"agree": 2, "disagree": 0}, "on_each_pair's_order": {"agree": 1, "disagree": 0}, "mean_difference": 0.48, "mean_absolute_difference_as_percent_of_the_mean_size": 13.8, "mean_absolute_difference_in_changes_between_members_as_percent_of_their_mean_size": 10.5}}}]}